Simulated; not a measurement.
{"formula": "Ba2SiO4", "space_group": "Pnma", "property": "relaxed structure and ground state", "method": {"name": "MS2", "program": "VASP 6.6.1", "in_general": "The crystal is relaxed with density functional theory in VASP, a plane-wave PAW code, using MS2, a meta-GGA functional, with spin. DFT starts from a learned potential's guess (PET-MAD or PET-OMat) where that lies near the starting structure, and from the starting structure too where the guess goes far. A few collinear magnetic orders are tried wherever a moment survives, and the relaxation keeps the starting symmetry unless such an order lowers it. All this is at 0 K, for perfectly ordered crystals, without zero-point energy, spin–orbit coupling, a Hubbard U or long-range dispersion forces. VASP gives the energies, forces and stresses, and our own optimiser moves the atoms and the cell, with the stress corrected for the finite cutoff. In our tests, runs on one structure settled in states up to 0.17 eV per atom apart, and volumes were up to 8% too small."}, "structure": {"cell": {"a": 7.502, "b": 5.783, "c": 10.249}, "sites": [["Ba", "4c", 0.0085, 0.25, 0.1938], ["Ba", "4c", 0.3393, 0.25, 0.9165], ["Si", "4c", 0.272, 0.25, 0.5793], ["O", "4c", 0.1944, 0.25, 0.4286], ["O", "4c", 0.4892, 0.25, 0.5844], ["O", "8d", 0.1922, 0.018, 0.6494]], "relaxed_in": "MS2", "starting_structure": "a calculated one from the Materials Project", "before_relaxation": {"space_group": "Pnma", "cell": {"a": 7.559, "b": 5.828, "c": 10.284}, "sites": [["Ba", "4c", 0.0081, 0.25, 0.1937], ["Ba", "4c", 0.3398, 0.25, 0.9149], ["Si", "4c", 0.2717, 0.25, 0.5801], ["O", "4c", 0.1927, 0.25, 0.4303], ["O", "4c", 0.4873, 0.25, 0.5839], ["O", "8d", 0.1935, 0.0198, 0.6509]]}}, "values": {"volume_Å3_per_atom": 15.88, "density_g_per_cm3": 5.48, "formation_energy_eV_per_atom": -3.083, "band_gap_eV": 5.16, "least_direct_gap_eV": 5.16, "magnetic_order": "none"}, "notes_on_the_results": {"notes": ["Relaxed Ba₂SiO₄: space group Pnma, 28 atoms in the primitive cell, 15.88 Å³ per atom, 5.48 g/cm³", "Neighbours: Ba1 has 9 O at 2.67 to 3.10 Å. Ba2 has 10 O at 2.63 to 3.24 Å and 1 Si at 3.25 Å [1 more O at 3.58 Å]. Si has 4 O (1 at 1.63, 2 at 1.64 and 1 at 1.65 Å) [SiO₄ tetrahedron, angles 106 to 112°]. O1 has 1 Si at 1.65 Å and 5 Ba at 2.67 to 3.10 Å. O2 has 1 Si at 1.63 Å and 4 Ba (1 at 2.63, 1 at 2.85 and 2 at 3.10 Å). O3 has 1 Si at 1.64 Å and 5 Ba at 2.69 to 3.24 Å. The shortest Ba–Ba distance is 3.77 Å.", "Formation energy: −3.083 eV per atom, from bcc Ba (space group Im-3m), Si (space group Fd-3m) and O₂ molecules.", "Magnetism: no moments survive from a start with parallel spins.", "Band gap (MS2): 5.16 eV, direct, at Γ."]}, "run_times": {"this_calculation": ["VASP, MS2 single point (28 atoms, 12 k-points, spin-polarised, light settings): 11 min on 4 vCPUs (AMD EPYC).", "VASP, MS2 single point (28 atoms, 48 k-points): 6.5 min on 16 vCPUs (AMD EPYC).", "The learned potential PET-OMat, finite-difference Hessian to precondition DFT's relaxation (28 atoms): 13 s on 4 vCPUs (Intel Xeon).", "VASP, MS2 relaxation (28 atoms, 12 k-points, 3 steps): 6.2 min on 16 vCPUs (AMD EPYC).", "VASP, MS2 single point with band energies (28 atoms, 24 k-points, bands at 71 k-points): 21 min on 16 vCPUs (AMD EPYC).", "Together these used 9.7 vCPU-hours."]}}